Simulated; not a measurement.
{"formula": "Sr3In3Al2", "space_group": "Cmcm", "property": "optical response and colour of a metal", "method": {"name": "r²SCAN", "program": "dft", "known_error": "In our tests on 21 metals, its reflectance near 633 nm missed the measured one by 4 percentage points in the median, but by 19 to 28 in copper, TiN and AuAl₂, and in an earlier test by 38 in VN."}, "notes": ["The spectrum is that of independent particles, without local fields or spin–orbit coupling. The free electrons' damping isn't calculated, but taken as 0.1 eV. The transitions between bands are smeared by 0.1 eV, and their lifetimes, which would smooth peaks and dips, are left out.", "A reflectance is a flat surface's at normal incidence, and the colour is that of its mirror reflection in daylight. They and ε are means over polarisations. The film is free-standing and has that mean ε, and the sunlight is AM1.5G. The sphere is far smaller than the wavelength, and a value for a range is a mean over photon energy.", "The lowest plasmon is taken as the first energy at which ε₁ rises through zero with an ε₂ under 2, or under 5 if that zero is sharp. The strongest peak of energy loss can lie far higher. Over 8 eV ε₁ often grazes zero, so the plasmon can be many eV wide, and another zero could have counted. Its energy hasn't been tested against measurement."], "values": {"unscreened_plasma_energy_of_free_electrons_eV": 2.58, "least_unscreened_plasma_energy_over_polarisations_eV": 1.73, "polarisation_of_plasmon_and_onset": "along a", "lowest_plasmon_eV": 11.14, "interband_onset_eV": null, "reflectance_percent": {"450 nm": 59, "550 nm": 58, "633 nm": 55, "650 nm": 55}, "permittivity_at_633_nm": {"ε1": 1.9, "ε2": 23}, "interband_ε2": {"0.5 eV": 27, "0.75 eV": 24, "1 eV": 22, "1.25 eV": 24, "1.5 eV": 25, "2 eV": 23, "3 eV": 13, "5 eV": 3.9}, "colour_CIELAB": {"L*": 80, "a*": -2, "b*": -2, "C*": 3}, "sunlight_absorbed_by_an_opaque_piece_percent": 44, "daylight_through_a_10_nm_film_percent": 19, "width_of_hyperbolic_range_eV": 0.0, "absorption_of_a_small_sphere_in_water_um2_per_um3": {"400 to 700 nm": 13, "700 to 1350 nm": 4.5}, "mean_interband_ε2_from_800_to_2500_nm": 24}, "structure": {"cell": {"a": 4.865, "b": 11.815, "c": 16.413}, "sites": [["Sr", "4c", 0, 0.1296, 0.25], ["Sr", "8f", 0, 0.4131, 0.1085], ["In", "4c", 0, 0.8332, 0.25], ["In", "8f", 0, 0.1221, 0.0345], ["Al", "8f", 0, 0.2892, 0.5994]], "relaxed_in": "r²SCAN", "starting_structure": "a calculated one from the Alexandria database"}, "ground_state": {"method": "r²SCAN", "program": "dft", "energy_above_hull_meV_per_atom": 0, "magnetic_order": "none"}, "notes_on_the_results": {"notes": ["The free electrons' plasma energy is 2.58 eV (3.5 along a, 1.7 along b and 2.2 along c). The plasmon is given for light polarised along a, where the crystal conducts best. That polarisation's ε₁ first rises through zero at 0.92 eV, but with an ε₂ of 21 that is too damped to count as a plasmon. The lowest zero that is sharp, or has little loss, is the plasmon at 11.14 eV.", "Up to 8 eV, the mean ε₂ of the transitions between bands has a local peak of 28 at 1.7 eV. For light polarised along a, the ε₂ of the transitions between bands is already over 1 at 0.3 eV, the lowest energy that is looked at, so no onset is given. A clear window, in which it stays under 1 just above the plasmon, is looked for only where the plasmon lies under 5 eV.", "At 633 nm, by axis, ε is 6.8 + 19i along a, −1.6 + 28i along b and 0.48 + 22i along c. Depending on the polarisation, it reflects 49% along a, 60% along b and 55% along c, a contrast of 12 points by the unrounded values.", "The absorption of a small sphere of it in water has no strong, clear peak between 0.5 and 5 eV, but rises to 138 μm² per μm³ by 5 eV. The sphere's plasmon needs ε₁ near −3.5 and a small ε₂.", "From 1.75 eV to 2.37 eV, ε₁ is negative for one polarisation and positive for another, and that is the widest of several such stretches. But to count as hyperbolic it has to be larger in size than ε₂ in both, and no such range is 0.05 eV wide. Within that stretch it comes nearest at 2.24 eV, where ε is 3.9 + 24i along a, −3.4 + 26i along b and −4.0 + 23i along c."]}, "run_times": {"this_property": ["r²SCAN single point with independent-particle optics (16 atoms, 180 k-points, 234 bands, k·p interpolation between the k-points): 70 s on 16 vCPUs (AMD EPYC)."]}}